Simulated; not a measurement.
{"what": "The passage of one Na atom through monolayer GaS with one S vacancy in the upper face.", "series": ["Metals through monolayer GaS with one S vacancy in the upper face (the metal changes)", "Na through openings in monolayer GaS (the opening changes)", "Na through sheets with one chalcogen vacancy in the upper face (the sheet changes)"], "method": "Plane-wave PAW DFT in our DFT code, with a smooth cutoff about 360 eV, Gaussian smearing of 0.01 eV, a dipole correction and a search for lower electronic states at each minimum and top. Structures, and every value that names no other method, are from r²SCAN+rVV10 on Γ alone, at its own lattice constant. The values of HSE06+rVV10, rev-vdW-DF2, RPBE are single points at those structures, and not their own minima or saddles. HSE06's rVV10 has our DFT code's own fitted damping. RPBE has no dispersion. Each value under energies includes the change that r²SCAN+rVV10 gave on a Γ-centred 3×3 k-mesh. The periodic cell is neutral, with one guest, and the sheet free-standing, with no substrate, metal film or field. Energies are static, with no zero-point or thermal terms, and with collinear spin and no spin–orbit coupling.", "search": "The learned potential PET-MAD-S 1.6 proposed the structures: it dropped the atom on up to ten spots of each face (or of one, where they're alike) and put it at 16 random places in the sheet, all within 2.7 Å of the defect's middle, and relaxed 4 ways through, of which 1 had its minima relaxed in DFT. The minima and tops given here were then relaxed in r²SCAN+rVV10, with every atom free and the cell fixed, the tops by a climbing elastic band. The atom was also dropped into the widest channel in r²SCAN+rVV10 itself. The path is the lowest over all those hops, which may be joined through copies by symmetry. Hops that looked far lower than the highest weren't climbed. No path was tried on which the atom stays behind in place of one of the sheet's, so a lower route may exist. The landings and the path were chosen on the coarser k-mesh. In choosing the deepest minimum, two more within 0.15 eV of the lowest were also compared on the finer one.", "lab_check": "The barriers are unchecked, as we found no measured one for a metal's passage through a known opening. Against related measurements, mostly on supported sheets or bulk crystals, r²SCAN+rVV10 missed two of our marks. Taking a top under the free atom's energy plus 0.3 eV as passable, it gave 4 of 5 reported outcomes (3 of them inferred with DFT's help), but not the only one that was blocked, Au at bilayer silica. For K on graphene it gave a binding 46% (0.46 eV) stronger, and a height just over 7% lower, than those on graphite, against marks of 25% and 7%. It met our marks on 6 bond lengths in graphene's holes (1.2% off on average; 4 are EXAFS fits of N-doped carbon powders) and on adatoms' sites and magnetism (5 of 6 right, but not Co's site).", "known_errors": "The search can miss a lower path or minimum. A second one, with other random starts and twice the effort, moved 5 of 58 random cases' barriers by over 0.1 eV: one down by 0.4 eV (53%), and four up by 8 to 14%. Another learned potential led DFT to a barrier over 0.1 eV lower in 2 of 27 (by 4 to 5%), and to such a deeper minimum in 1 of 28 (by 7% of its binding). Cells about twice as large moved 10 barriers by 0.05 eV on average (1.5% of their mean, but 45% of the smallest), and their binding energies by up to 7%, though the cases that depend most on the k-mesh weren't among them. In 4 cases VASP, on the same structures, differed by up to 0.02 eV in the barrier (at most 8%) and up to 0.13 eV in the binding energy (29% of that one).", "definitions": "A minimum counts if the guest has pulled none of the sheet's atoms from its place and lies within 3.5 Å of the defect's axis, or else only where no other was found. A landing is the lowest such one that an atom dropped from that side relaxed into, which can lie within the sheet, or at which the proposed paths stopped at over 2.8 Å from the middle on that side, if the way from there has the same top. A barrier is the path's top over that landing, so it leaves out the energy to get away again afterwards. The binding energy is the free atom's and the empty sheet's, less that of the deepest minimum that counts, which needn't lie on the path. A height is over the sheet's middle plane, as that lies about the atom. The solid metal is bcc Na. An atom is out of its place if it has lost over half of its bonds or, except at a landing, if the guest has taken its site. Such exchanges weren't searched for, and can lie much deeper.", "empty_sheet": {"cell": "Ga32S31", "unstrained_lattice_constant_A": 3.577, "faces_are_alike": false, "widest_straight_channel_radius_to_the_nuclei_A": 1.96, "cell_moment_muB": {"r²SCAN+rVV10": 0.0, "HSE06+rVV10": 0.0, "rev-vdW-DF2": 0.0, "RPBE": 0.0}, "highest_filled_and_lowest_empty_level_from_the_upper_vacuum_eV": {"r²SCAN+rVV10": [-6.12, -4.05], "HSE06+rVV10": [-6.36, -3.89]}, "about": "This is the lowest form that was found from starts near the plain cut. One whose atoms have hopped to other sites could be lower.", "largest_move_as_the_opening_relaxed_A": 0.27}, "free_atom_moment_muB": {"r²SCAN+rVV10": 1.0, "HSE06+rVV10": 1.0, "rev-vdW-DF2": 1.0, "RPBE": 1.0}, "energies": {"barrier_from_above_eV": {"r²SCAN+rVV10": 3.14, "HSE06+rVV10": 3.1, "rev-vdW-DF2": 2.95, "RPBE": 3.02}, "barrier_from_below_eV": {"r²SCAN+rVV10": 3.27, "HSE06+rVV10": 3.23, "rev-vdW-DF2": 3.15, "RPBE": 3.19}, "binding_energy_eV": {"r²SCAN+rVV10": 1.94, "HSE06+rVV10": 1.81, "rev-vdW-DF2": 1.71, "RPBE": 1.45}, "top_over_the_free_atom_eV": {"r²SCAN+rVV10": 1.34, "HSE06+rVV10": 1.42, "rev-vdW-DF2": 1.43, "RPBE": 1.74}, "deepest_minimum_over_the_solid_metal_eV": {"r²SCAN+rVV10": -0.8}, "top_over_the_solid_metal_eV": {"r²SCAN+rVV10": 2.47}, "deepest_minimum_over_an_adatom_on_the_perfect_sheet_eV": {"r²SCAN+rVV10": -1.07, "HSE06+rVV10": -1.01, "rev-vdW-DF2": -0.96, "RPBE": -0.97}, "top_over_an_adatom_on_the_perfect_sheet_eV": {"r²SCAN+rVV10": 2.2, "HSE06+rVV10": 2.22, "rev-vdW-DF2": 2.19, "RPBE": 2.22}}, "agreement": {"barrier_from_above": "The 4 functionals span 0.19 eV (6% of r²SCAN+rVV10's value), and agree on the sign.", "binding_energy": "The 4 functionals span 0.49 eV (25% of r²SCAN+rVV10's value), and agree on the sign.", "top_over_the_free_atom": "The 4 functionals span 0.40 eV (30% of r²SCAN+rVV10's value), and agree on the sign."}, "rates": {"about": "log₁₀ of the passages a second of an atom at the upper landing, by Arrhenius's law with an assumed, and not calculated, attempt frequency of 10¹³ per second. It leaves out getting away on the far side, and the atom's leaving by easier ways.", "at_100_C": {"r²SCAN+rVV10": -29.4, "HSE06+rVV10": -28.9, "rev-vdW-DF2": -26.8, "RPBE": -27.8, "spread_in_decades": 2.6}, "at_400_C": {"r²SCAN+rVV10": -10.5, "HSE06+rVV10": -10.2, "rev-vdW-DF2": -9.1, "RPBE": -9.6, "spread_in_decades": 1.4}}, "landing_from_above": {"height_A": 4.02, "nearest_neighbours_A": {"S": [2.71, 2.77]}, "guest_hirshfeld_moment_muB": 0.01, "guest_bader_charge_e": 0.9, "largest_move_of_a_sheet_atom_A": 0.46, "cell_moment_muB": {"r²SCAN+rVV10": 1.0, "HSE06+rVV10": 1.0, "rev-vdW-DF2": 1.0, "RPBE": 1.0}, "highest_filled_and_lowest_empty_level_from_the_upper_vacuum_eV": {"r²SCAN+rVV10": [-4.13, -3.5], "HSE06+rVV10": [-4.31, -3.41]}}, "landing_from_below": {"height_A": -4.19, "nearest_neighbours_A": {"S": [2.76, 2.78, 2.8]}, "guest_hirshfeld_moment_muB": 0.0, "guest_bader_charge_e": 0.9, "largest_move_of_a_sheet_atom_A": 0.42, "cell_moment_muB": {"r²SCAN+rVV10": 1.0, "HSE06+rVV10": 1.0, "rev-vdW-DF2": 1.0, "RPBE": 1.0}, "highest_filled_and_lowest_empty_level_from_the_upper_vacuum_eV": {"r²SCAN+rVV10": [-5.03, -4.42], "HSE06+rVV10": [-5.19, -4.31]}}, "top_of_the_path": {"height_A": -1.48, "nearest_neighbours_A": {"S": [2.42, 2.68, 2.74], "Ga": [2.52, 2.96, 2.98]}, "guest_hirshfeld_moment_muB": 0.03, "guest_bader_charge_e": 0.82, "sheet_bonds_opened": ["Ga–S from 2.33 to 4.91 Å"], "largest_move_of_a_sheet_atom_A": 1.69, "cell_moment_muB": {"r²SCAN+rVV10": 1.0, "HSE06+rVV10": 1.0, "rev-vdW-DF2": 1.0, "RPBE": 1.0}, "highest_filled_and_lowest_empty_level_from_the_upper_vacuum_eV": {"r²SCAN+rVV10": [-5.39, -4.81], "HSE06+rVV10": [-5.57, -4.72]}, "energy_of_bending_the_sheet_alone_eV": 3.57}, "path": {"about": "From above to below, in r²SCAN+rVV10, without the finer mesh. Energies count from the landing from above, and the images' include the smearing's entropy.", "steps": [{"minimum_eV": 0.0, "height_A": 4.02, "nearest_neighbours_A": {"S": [2.71, 2.77]}}, {"hop": "not climbed, as it looked far lower than the highest"}, {"minimum_eV": 0.02, "height_A": 3.84, "nearest_neighbours_A": {"S": [2.81, 2.82], "Ga": [3.22, 3.23]}}, {"hop": "climbed", "top_eV": 2.29, "images_height_A": [3.84, 3.82, 3.63, 3.02, 2.26, 1.18, 0.51, 0.12, -0.0], "images_eV": [0.02, 0.09, 0.3, 0.47, 1.12, 2.0, 2.15, 2.29, 2.03], "images_cell_moment_muB": [1.0, 1.0, 1.0, 1.0, 1.0, 1.0, 1.0, 1.0, 1.0]}, {"minimum_eV": 2.03, "height_A": -0.0, "nearest_neighbours_A": {"Ga": [2.62, 2.62, 2.62, 2.63, 2.65, 2.65], "S": [2.91, 2.91]}}, {"hop": "climbed", "top_eV": 2.95, "images_height_A": [-0.0, 0.33, 0.48, -0.21, -1.48, -3.66, -4.28, -4.19], "images_eV": [2.03, 2.26, 1.44, 2.34, 2.95, 1.35, -0.13, -0.14], "images_cell_moment_muB": [1.0, 1.0, 1.0, 1.0, 1.0, 1.0, 1.0, 1.0], "its_dips_relaxed": [{"minimum_eV": 1.38, "height_A": 0.39, "nearest_neighbours_A": {"Ga": [2.61, 2.7, 2.7, 2.84, 2.91, 2.91], "S": [2.65, 2.65]}}]}, {"minimum_eV": -0.14, "height_A": -4.19, "nearest_neighbours_A": {"S": [2.76, 2.78, 2.8]}}], "crosses_this_far_from_the_axis_A": 2.0}, "structures": {"about": "Cartesian positions in Å, from r²SCAN+rVV10, of the guest and of 24 of the sheet's atoms about its way.", "cell": [[14.308, 0.0, 0.0], [-7.154, 12.391, 0.0], [0.0, 0.0, 19.0]], "empty": ["Ga -1.56 0.90 1.17", "Ga -1.74 1.00 -1.29", "S 0.00 0.00 -2.47", "Ga -3.56 4.09 1.24", "Ga -3.57 4.12 -1.20", "S -1.74 2.99 2.26", "S -1.79 3.10 -2.29", "Ga 0.00 -1.80 1.17", "Ga 0.00 -2.01 -1.29", "S 1.72 -3.00 2.26", "Ga 1.56 0.90 1.17", "Ga 1.74 1.00 -1.29", "Ga 0.00 4.12 1.22", "Ga 0.00 4.14 -1.22", "S 1.74 2.99 2.26", "S 1.79 3.10 -2.29", "Ga -5.32 1.03 1.24", "Ga -5.35 1.03 -1.20", "S -3.46 0.01 2.26", "S -3.58 0.00 -2.29", "Ga -3.57 -2.06 1.22", "Ga -3.59 -2.07 -1.22", "S -1.72 -3.00 2.26", "S -1.79 -3.10 -2.29"], "landing_from_above": ["Na -1.64 -0.95 3.98", "Ga -1.12 0.76 1.16", "Ga -1.66 0.97 -1.22", "S 0.06 -0.02 -2.47", "Ga -3.51 4.05 1.28", "Ga -3.55 4.09 -1.16", "S -1.69 2.94 2.27", "S -1.76 3.08 -2.25", "Ga -0.16 -1.83 1.13", "Ga 0.01 -2.04 -1.32", "S 1.64 -2.97 2.23", "Ga 1.57 1.13 1.13", "Ga 1.80 1.04 -1.33", "Ga 0.00 4.14 1.25", "Ga 0.01 4.14 -1.19", "S 1.80 3.13 2.31", "S 1.79 3.15 -2.33", "Ga -5.35 1.02 1.28", "Ga -5.34 1.02 -1.16", "S -3.46 -0.01 2.21", "S -3.54 0.00 -2.24", "Ga -3.64 -2.07 1.20", "Ga -3.59 -2.08 -1.23", "S -1.83 -3.11 2.25", "S -1.81 -3.11 -2.32"], "landing_from_below": ["Na -1.85 -1.02 -4.16", "Ga -1.21 0.70 1.28", "Ga -1.66 1.00 -1.11", "S 0.04 -0.03 -2.40", "Ga -3.51 4.06 1.27", "Ga -3.55 4.10 -1.17", "S -1.70 2.96 2.26", "S -1.77 3.06 -2.25", "Ga -0.20 -1.82 1.25", "Ga 0.03 -2.07 -1.19", "S 1.66 -2.98 2.24", "Ga 1.52 1.09 1.17", "Ga 1.84 1.07 -1.29", "Ga -0.01 4.14 1.24", "Ga 0.02 4.14 -1.21", "S 1.80 3.14 2.28", "S 1.79 3.14 -2.37", "Ga -5.28 1.01 1.27", "Ga -5.38 1.05 -1.17", "S -3.44 0.00 2.27", "S -3.54 -0.01 -2.19", "Ga -3.60 -2.07 1.31", "Ga -3.61 -2.10 -1.12", "S -1.82 -3.13 2.33", "S -1.81 -3.09 -2.28"], "top_of_the_path": ["Na -2.49 0.57 -1.42", "Ga -1.42 0.67 1.68", "Ga -0.46 1.61 -0.36", "S 0.08 0.09 -2.23", "Ga -3.52 4.05 1.32", "Ga -3.54 4.07 -1.12", "S -1.71 2.99 2.46", "S -1.72 3.04 -2.10", "Ga -0.13 -1.76 1.30", "Ga -0.02 -1.99 -1.15", "S 1.68 -2.97 2.29", "Ga 1.99 1.23 1.02", "Ga 2.02 1.05 -1.44", "Ga 0.00 4.12 1.35", "Ga 0.03 4.19 -1.13", "S 1.87 3.11 2.32", "S 1.83 3.20 -2.30", "Ga -5.36 1.01 1.02", "Ga -5.45 0.90 -1.46", "S -3.61 -0.04 2.16", "S -4.18 -0.36 -2.88", "Ga -3.66 -2.07 1.03", "Ga -3.78 -2.11 -1.46", "S -1.88 -3.03 2.21", "S -1.79 -3.04 -2.30"]}, "run_times": ["relaxation with r²SCAN+rVV10 in our DFT code (4 atoms): 8 s on 8 vCPUs (AMD EPYC).", "starting structures, relaxed by the learned potential PET-MAD-S 1.6 (63 atoms): 28 s on 4 vCPUs (AMD EPYC).", "r²SCAN+rVV10 relaxations in our DFT code, with searches for lower electronic states, 25 runs (63 to 64 atoms): 27 to 255 s each on 16 vCPUs (AMD EPYC, AMD EPYC 9755, Intel Xeon).", "a search for resting places and paths, by the learned potential PET-MAD-S 1.6 (64 atoms): 591 s on 8 vCPUs (Intel Xeon).", "r²SCAN+rVV10 climbing elastic band in our DFT code, with a search for lower electronic states at its top, 2 runs (64 atoms): 650 to 1,150 s each on 16 vCPUs (AMD EPYC, Intel Xeon).", "single points in our DFT code, with searches for lower electronic states, by r²SCAN+rVV10, rev-vdW-DF2, RPBE, 7 runs (1 to 64 atoms): 26 to 626 s each on 16 vCPUs (AMD EPYC, AMD EPYC 9755, Intel Xeon, Intel Xeon 6975P-C).", "HSE06+rVV10 single point in our DFT code, started from r²SCAN+rVV10's, with searches for lower electronic states, 4 runs (1 to 64 atoms): 19 to 35 s each on one H100.", "single points in our DFT code, with searches for lower electronic states, by r²SCAN+rVV10 (63 atoms): 53 s on 16 vCPUs (Intel Xeon).", "HSE06+rVV10 single point in our DFT code, started from r²SCAN+rVV10's, with searches for lower electronic states (63 atoms): 15 s on one H200.", "r²SCAN+rVV10 relaxation of the solid metal in our DFT code (1 atoms): 7 s on 8 vCPUs (AMD EPYC)."]}